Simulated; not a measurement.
{"formula": "CoVO4", "space_group": "C2/m", "property": "band gap under pressure", "method": {"name": "r²SCAN+U (U = 2.3 eV on Co and 1 eV on V), from cells of slightly less and more volume with the shape and atoms relaxed, at 0 K", "program": "dft", "known_error": "In our tests of r²SCAN on nine mostly stiff crystals without moments, the gap's dE/d ln V was on average 1.0 eV from the measured one and its dE/dP 7 meV per GPa, though a soft crystal's error per GPa can be many times that."}, "notes": ["The remaining notes are on the crystal's structure and ground state.", "In a compound of low-spin Fe, Co or Ni without moments, the gap in r²SCAN+U can be too wide as well as too narrow."], "caution": "Some of these results are doubtful; see the notes after them.", "structure": {"cell": {"a": 11.616, "b": 3.671, "c": 6.273, "beta": 107.87}, "sites": [["Co", "4i", 0.2071, 0, 0.3221], ["V", "4i", 0.1023, 0, 0.7349], ["O", "4i", 0.0506, 0, 0.3465], ["O", "4i", 0.147, 0, 0.0087], ["O", "4i", 0.2604, 0, 0.6405], ["O", "4i", 0.3673, 0, 0.3121]], "relaxed_in": "r²SCAN+U (U = 2.3 eV on Co and 1 eV on V)", "starting_structure": "a calculated one from the Alexandria database"}, "values": {"gap_slope_with_pressure_meV_per_GPa": null, "gap_slope_with_log_volume_eV": null, "least_direct_gap_slope_with_log_volume_eV": 0.21, "hydrostatic_bulk_modulus_GPa": 183}, "ground_state": {"method": "r²SCAN+U", "program": "dft", "energy_above_hull_meV_per_atom": 38, "band_gap_eV": 2.13, "magnetic_order": "none"}, "notes_on_the_results": {"notes": ["With 2% less and more volume (steps of 0.02 in ln V), and the shape and atoms relaxed, the pressure changes by +3.87 and −3.45 GPa, which is a bulk modulus of 183 GPa. Each 1% of volume changes a by 0.30%, b by 0.26% and c by 0.44%, and the angles too.", "The r²SCAN+U gap changes by −5 meV when squeezed and by −33 meV when stretched. Those make no single slope, as the bottom of the conduction bands moves to another k-point when stretched. The squeezed side alone gives a dE/d ln V of 0.27 eV and the stretched side −1.67, and neither counts as a result.", "The least direct gap changes by −3 meV when squeezed and by +6 meV when stretched, so its dE/d ln V is 0.21 eV and its dE/dP is −1.2 meV per GPa. The two sides differ, so that slope is rough.", "A slope of under 1 eV in the volume is within the method's error, so even its sign is unsure."]}, "run_times": {"this_property": ["r²SCAN+U relaxation in a fixed cell, 9 runs (12 atoms, 288 k-points): from 9 s (1 step) to 18 s (5 steps) on 16 vCPUs (AMD EPYC), summing to 2.2 min.", "r²SCAN+U single point with band energies, 3 runs (12 atoms, 288 k-points): from 8 s to 10 s (both of those: bands at 68 k-points) on 16 vCPUs (AMD EPYC), summing to 26 s.", "Together these used 42 vCPU-minutes."]}}